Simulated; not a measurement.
{"formula": "ZnGa2Se4", "space_group": "I-4", "property": "quasiparticle band gap", "method": {"name": "G₀W₀ from r²SCAN, without phonons or spin–orbit coupling, but for the values that name the coupling", "program": "dft", "known_error": "In our tests on 44 semiconductors without heavy atoms, none an oxide, G₀W₀ from r²SCAN missed the measured band gap by 0.15 eV on average, and was more often too wide."}, "notes": ["For the gap with spin–orbit coupling, each band edge is moved as the coupling moves it in r²SCAN.", "The DFT code gives the quasiparticle levels, and our own scripts extrapolate them in plane waves and k-points and interpolate them onto a denser mesh of k-points."], "values": {"band_gap_eV": 2.9, "gap_type": "direct", "valence_top_at": "Γ", "conduction_bottom_at": "Γ", "least_direct_gap_eV": 2.9, "numerical_error_eV": 0.07, "quasiparticle_weight_at_valence_top": 0.77, "quasiparticle_weight_at_conduction_bottom": 0.8, "gap_between_the_same_states_in_r²SCAN_eV": 2.04, "gap_between_the_same_states_with_bare_exchange_eV": 8.2, "band_gap_with_spin_orbit_eV": 2.77, "least_direct_gap_with_spin_orbit_eV": 2.77}, "measured": ["Measured: band gap 2.2 eV (defect chalcopyrite, 298 K, approximate).", "Measured: band gap 2.47 eV (powder, 295 K, diffuse reflectance)."], "structure": {"cell": {"a": 5.569, "c": 10.929}, "sites": [["Zn", "2a", 0, 0, 0], ["Ga", "2b", 0, 0, 0.5], ["Ga", "2c", 0, 0.5, 0.25], ["Se", "8g", 0.2362, 0.257, 0.6322]], "relaxed_in": "r²SCAN", "starting_structure": "a calculated one from the Materials Project"}, "ground_state": {"method": "r²SCAN", "program": "dft", "energy_above_hull_meV_per_atom": 0, "band_gap_eV": 2.04, "magnetic_order": "none"}, "notes_on_the_results": {"notes": ["On 32 k-points, with the screening and the empty bands cut off at 100 eV, G₀W₀'s gap is an unconverged 2.84 eV. Extrapolating the mesh, from 16 and 32 points, changes that by +0.06 eV. Extrapolating the basis, by runs with harder PAW files and cutoffs of up to 260 eV on a coarser mesh, and by a remainder that is fitted to higher cutoffs in small cells, changes it by 0.00 eV. The numerical error is about ±0.07 eV, mostly from the k-mesh."]}, "run_times": {"this_property": ["G₀W₀@r²SCAN quasiparticle energies with their ground state, 5 runs (7 atoms): from 5 s (4 k-points, 436 bands, 100 eV screening cutoff) to 21 s (32 k-points, 436 bands, 100 eV screening cutoff) on 4 vCPUs, summing to 72 s.", "G₀W₀@r²SCAN quasiparticle energies with their ground state (7 atoms, 4 k-points, 1,676 bands, 260 eV screening cutoff): 13 s on 16 vCPUs (AMD EPYC).", "r²SCAN single point with band energies (7 atoms, 4×4×4 k-mesh, bands at 4 k-points): 4 s on 4 vCPUs (AMD EPYC).", "r²SCAN+SOC single point with band energies (7 atoms, 4×4×4 k-mesh, with a search for the band edges over many further k-points): 7 s on 16 vCPUs (AMD EPYC).", "Together these used 10 vCPU-minutes."]}}